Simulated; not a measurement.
{"material": "amorphous Si₅₇Al₂₃B₁₂Ba₈ oxynitride with 48% N", "family": "silicate glasses and oxynitrides", "design": {"base": "Si", "second": "Al", "second_percent": 23, "third": "B", "third_percent": 12, "fourth": "Ba", "fourth_percent": 8, "nitrogen": 48}, "nominal_atomic_percent": {"Al": 9.55, "B": 4.98, "Ba": 3.32, "N": 28.06, "O": 30.4, "Si": 23.68}, "method": "One cell of this glass, which learned potentials quenched from the melt and DFT then relaxed. One cell's values scatter about the glass's. Springs kept the hot anions from pairing. So fast a quench leaves more disorder than a real glass has, and the composition may really crystallise or unmix. VASP then calculated the cells in r²SCAN+rVV10 at one k-point, without spin. A learned potential proposes how the ions follow a strain or a field, and directions in which it slides are pinned. That can leave one cell's modulus a fifth too high. The moduli are Voigt's averages, an upper bound. Neighbours are counted within 1.32 times the cation's usual distance to its three nearest anions, and their means are over the cations. The mean bond length averages each kind of bond's median. The formation energy is from the elements' crystals and molecules, with no correction. The electrons' responses are plain r²SCAN's. The spectrum is of independent electrons on a finer mesh, with the empty bands raised by HSE06's shift. Tauc's line is fitted where α is 30,000 to 200,000 per cm, and no gap is given where it ends well below the cells' lowest transitions. The index is at 633 nm, from ε∞ in a finite field, with that spectrum's dispersion.", "check_against_measurements": {"summary": "Against measurements on dense films and bulk glasses of oxides and oxynitrides, this method's mean error, and its root-mean-square error in a change, were: density 1% low and 5% (45 cases); Young's modulus 18% low and 21% (29 cases); index 1% high and 3% (34 cases); dielectric constant κ 3% low and 37% (76 cases); Tauc gap 13% low and 23% (31 cases, and 1 with no value). Over amorphous materials of all sorts, they were 1% high and 2% for 50 bond lengths, and 1% high and 13% for 53 coordination numbers. No formation energy or thermal conductivity was compared.", "properties": {"density": {"bar": "met", "least_change_taken_as_resolved": "12%"}, "Young's modulus": {"bar": "missed, with an error in a change of 21% (23% among films), against a bar of 11% and 64% for predicting no change", "least_change_taken_as_resolved": "26%"}, "refractive index": {"bar": "missed, with an error in a change of 4.1% among films, against a bar of 3.5% and 19% for predicting no change", "least_change_taken_as_resolved": "7%"}, "dielectric constant κ": {"bar": "missed, with an error in a change of 37% (45% among films), against a bar of 15% and 90% for predicting no change", "least_change_taken_as_resolved": "45%"}, "Tauc gap": {"bar": "missed, with an error in a change of 23%, against a bar of 9% and 39% for predicting no change", "least_change_taken_as_resolved": "26%"}, "mean bond length": {"bar": "missed, with an error in a change of 2.7% among films, against a bar of 2% and 22% for predicting no change", "least_change_taken_as_resolved": "4%"}, "mean coordination number": {"bar": "missed, with an error in a change of 13% (15% among films), against a bar of 10% and 69% for predicting no change", "least_change_taken_as_resolved": "17%"}}}, "caution": "Some of these results are doubtful; see the notes after them.", "atoms_in_the_cell": {"Al": 10, "B": 5, "Ba": 4, "N": 29, "O": 31, "Si": 24}, "density_g_per_cm3": 3.174, "youngs_modulus_gpa": 136.362, "mean_coordination": 4.256, "mean_bond_length_angstrom": 1.908, "formation_energy_ev_per_atom": -2.057, "static_dielectric_constant": 8.314, "refractive_index": 1.803, "tauc_gap_ev": 5.088, "bulk_modulus_gpa": 99.75, "shear_modulus_gpa": 53.594, "electronic_dielectric_constant": 3.177, "hse06_gap_between_levels_at_gamma_ev": 4.433, "failures": [], "structure_from_the_learned_potential": {"cubic_cell_side_angstrom": 10.869, "positions_angstrom": {"Al": [[1.791, 7.035, 3.994], [7.028, 3.248, 0.372], [10.854, 10.814, 8.142], [2.293, 5.774, 10.647], [5.458, 10.439, 2.089], [5.592, 4.882, 2.613], [6.931, 8.457, 2.503], [5.049, 10.515, 8.866], [8.071, 10.25, 8.093], [9.491, 8.44, 3.781]], "B": [[3.384, 7.324, 5.965], [0.836, 1.801, 6.061], [6.204, 4.224, 7.616], [10.019, 6.519, 5.864], [9.995, 9.243, 5.899]], "Ba": [[2.103, 4.723, 7.259], [5.934, 0.738, 5.661], [1.598, 10.598, 3.042], [9.137, 3.732, 6.893]], "N": [[1.446, 9.148, 0.852], [10.781, 9.473, 9.442], [9.108, 0.091, 0.464], [8.066, 3.017, 1.877], [4.118, 7.181, 7.238], [1.26, 5.255, 3.765], [5.454, 9.078, 3.448], [10.572, 3.067, 3.309], [9.473, 5.689, 4.752], [4.3, 6.785, 4.888], [6.959, 4.773, 3.77], [9.372, 7.906, 5.773], [9.577, 5.386, 2.045], [6.976, 6.637, 5.828], [5.048, 6.57, 2.115], [0.123, 7.531, 3.037], [5.363, 3.039, 2.957], [6.629, 0.425, 8.442], [5.231, 8.76, 9.222], [10.475, 3.819, 0.428], [3.999, 6.348, 10.217], [0.745, 6.444, 0.418], [7.99, 2.269, 4.584], [1.542, 2.873, 5.486], [1.229, 0.96, 7.202], [8.11, 2.509, 9.935], [6.532, 2.893, 7.441], [6.732, 6.926, 10.498], [6.327, 9.257, 0.958]], "O": [[0.11, 3.668, 8.487], [6.911, 0.619, 2.326], [2.529, 2.774, 3.039], [10.388, 1.502, 5.547], [3.657, 2.579, 0.799], [9.077, 5.726, 10.109], [5.976, 4.686, 0.772], [1.943, 4.165, 10.124], [5.245, 4.829, 6.806], [9.287, 0.663, 8.663], [8.233, 7.135, 8.129], [6.899, 5.005, 8.589], [7.971, 7.313, 3.381], [4.091, 0.646, 2.553], [7.27, 9.251, 6.831], [9.746, 9.979, 7.0], [8.443, 9.495, 2.772], [9.644, 0.729, 3.008], [3.944, 0.111, 7.526], [10.779, 6.041, 6.79], [2.89, 8.041, 3.096], [9.704, 8.249, 0.766], [2.089, 7.562, 5.684], [10.529, 9.644, 4.729], [0.126, 1.684, 10.152], [2.421, 8.15, 9.212], [2.124, 10.69, 9.377], [5.67, 2.617, 10.051], [4.523, 0.372, 10.411], [8.054, 9.175, 9.649], [3.2, 2.138, 8.979]], "Si": [[4.468, 7.705, 3.352], [9.35, 1.369, 10.173], [10.176, 5.501, 0.429], [9.662, 3.64, 1.932], [6.822, 2.037, 8.854], [9.574, 1.896, 4.166], [5.322, 6.347, 6.2], [2.618, 0.796, 8.16], [3.98, 7.635, 8.963], [5.365, 6.219, 0.414], [7.734, 6.187, 9.342], [3.963, 2.277, 2.393], [0.413, 7.9, 1.273], [7.135, 3.091, 3.376], [7.883, 7.778, 6.683], [0.522, 3.301, 9.974], [4.17, 1.925, 10.3], [1.513, 9.311, 10.038], [8.44, 0.129, 2.069], [10.53, 5.807, 3.363], [9.497, 9.443, 10.542], [7.804, 6.023, 4.392], [1.31, 3.519, 3.933], [6.52, 8.621, 10.332]]}}, "structure_relaxed_by_dft": {"cubic_cell_side_angstrom": 10.861, "positions_angstrom": {"Al": [[1.791, 7.038, 3.992], [7.031, 3.259, 0.364], [10.854, 10.797, 8.143], [2.3, 5.76, 10.655], [5.447, 10.423, 2.095], [5.568, 4.869, 2.614], [6.939, 8.463, 2.51], [5.052, 10.505, 8.85], [8.077, 10.247, 8.077], [9.487, 8.434, 3.778]], "B": [[3.372, 7.332, 5.961], [0.839, 1.804, 6.058], [6.189, 4.221, 7.607], [10.012, 6.504, 5.87], [9.995, 9.237, 5.894]], "Ba": [[2.112, 4.726, 7.273], [5.924, 0.717, 5.625], [1.561, 10.629, 3.006], [9.135, 3.73, 6.898]], "N": [[1.446, 9.138, 0.848], [10.767, 9.449, 9.436], [9.085, 0.09, 0.465], [8.061, 3.008, 1.874], [4.119, 7.191, 7.232], [1.266, 5.254, 3.758], [5.454, 9.072, 3.454], [10.566, 3.066, 3.308], [9.466, 5.677, 4.753], [4.293, 6.789, 4.88], [6.944, 4.768, 3.765], [9.37, 7.902, 5.763], [9.57, 5.379, 2.043], [6.968, 6.634, 5.82], [5.017, 6.553, 2.109], [0.124, 7.522, 3.037], [5.359, 3.03, 2.958], [6.632, 0.426, 8.439], [5.24, 8.75, 9.21], [10.464, 3.816, 0.42], [3.999, 6.341, 10.204], [0.746, 6.437, 0.415], [7.983, 2.265, 4.588], [1.548, 2.878, 5.483], [1.23, 0.96, 7.195], [8.116, 2.519, 9.922], [6.514, 2.889, 7.432], [6.734, 6.916, 10.494], [6.316, 9.24, 0.965]], "O": [[0.135, 3.615, 8.473], [6.892, 0.615, 2.342], [2.527, 2.776, 3.03], [10.376, 1.514, 5.553], [3.663, 2.58, 0.796], [9.083, 5.723, 10.086], [5.972, 4.677, 0.777], [1.948, 4.154, 10.132], [5.222, 4.836, 6.81], [9.291, 0.661, 8.665], [8.222, 7.139, 8.12], [6.898, 5.002, 8.573], [7.963, 7.309, 3.38], [4.078, 0.638, 2.543], [7.265, 9.255, 6.815], [9.739, 9.978, 6.996], [8.443, 9.494, 2.777], [9.632, 0.732, 3.012], [3.94, 0.091, 7.513], [10.764, 6.027, 6.806], [2.882, 8.052, 3.094], [9.696, 8.242, 0.775], [2.074, 7.567, 5.684], [10.526, 9.648, 4.723], [0.141, 1.666, 10.187], [2.428, 8.158, 9.202], [2.098, 10.691, 9.366], [5.676, 2.618, 10.042], [4.514, 0.372, 10.392], [8.046, 9.17, 9.643], [3.208, 2.143, 8.957]], "Si": [[4.459, 7.704, 3.345], [9.347, 1.372, 10.172], [10.168, 5.499, 0.426], [9.656, 3.634, 1.926], [6.829, 2.038, 8.84], [9.568, 1.898, 4.169], [5.311, 6.349, 6.192], [2.618, 0.792, 8.15], [3.983, 7.634, 8.96], [5.363, 6.213, 0.414], [7.729, 6.183, 9.33], [3.962, 2.272, 2.392], [0.416, 7.889, 1.276], [7.131, 3.086, 3.376], [7.876, 7.778, 6.672], [0.532, 3.283, 9.977], [4.174, 1.931, 10.284], [1.504, 9.301, 10.027], [8.426, 0.137, 2.071], [10.521, 5.796, 3.363], [9.486, 9.431, 10.536], [7.797, 6.013, 4.385], [1.311, 3.519, 3.932], [6.52, 8.613, 10.33]]}}, "notes_on_the_results": {"known_limit": "Over the 6 cells of amorphous Si₅₇Al₂₃B₁₂Ba₈ oxynitride with 48% N, 6 of the 30 B atoms have only two neighbours. The learned potential's fast quench often leaves such atoms, so boron's coordination here, and the properties that depend on it, needn't be a real glass's."}, "run_times": ["melt and quench on the learned potential PET-MAD-S 1.6, 6 runs (99 to 104 atoms): 3,962 to 8,612 s each on 4 vCPUs (AMD EPYC, Intel Xeon).", "r²SCAN+rVV10 relaxation in VASP, 6 runs (99 to 104 atoms): 220 to 1,018 s each on 16 vCPUs (AMD EPYC, Intel Xeon).", "r²SCAN response to a field in VASP, 4 runs (99 to 104 atoms): 617 to 1,167 s each on 16 vCPUs (AMD EPYC, Intel Xeon).", "r²SCAN+rVV10 force constants in VASP, 4 runs (99 to 104 atoms): 449 to 673 s each on 16 vCPUs (AMD EPYC, Intel Xeon).", "r²SCAN+rVV10 elastic constants in VASP, 6 runs (99 to 104 atoms): 813 to 1,062 s each on 16 vCPUs (AMD EPYC).", "HSE06 levels in VASP, 4 runs (99 to 104 atoms): 146 to 192 s each on 16 vCPUs (AMD EPYC, Intel Xeon).", "r²SCAN optical spectrum in VASP, 4 runs (99 to 104 atoms): 390 to 629 s each on 16 vCPUs (AMD EPYC, Intel Xeon)."]}